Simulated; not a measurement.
{"formula": "Ca4SnS5", "space_group": "I4/mmm", "property": "dielectric response", "method": {"name": "r²SCAN perturbation theory, at 0 K", "program": "dft", "known_error": "In our tests against measurements, in r²SCAN, electronic permittivities of main-group and closed-shell compounds were typically 4% too high (65 crystals)."}, "notes": ["In our tests on crystals that have gaps under 1.5 eV and no Pb or Bi, the electronic permittivity was up to 40% off.", "The indices and the reflectance, at normal incidence, hold well below the gap and above the vibrations, and the polarisability is by Clausius and Mossotti's relation. A single permittivity is a mean over directions, and the single index and the reflectance follow from the mean electronic permittivity. The principal indices are listed lowest first, and the birefringence is their spread.", "Tensors have x along a and y in the plane of a and b, and a Born tensor is that of the atom at its site's listed position, with a row for each direction of the field. An element's sites are numbered in the structure's order.", "The listed frequencies are harmonic, at Γ and transverse, with each degenerate set given once, and a negative one is imaginary. Stability away from Γ wasn't calculated.", "The values leave out spin–orbit coupling."], "caution": "Some of these results are doubtful; see the notes after them.", "structure": {"cell": {"a": 4.046, "c": 28.675}, "sites": [["Ca", "4e", 0, 0, 0.2008], ["Ca", "4e", 0, 0, 0.3995], ["Sn", "2a", 0, 0, 0], ["S", "2b", 0, 0, 0.5], ["S", "4e", 0, 0, 0.1016], ["S", "4e", 0, 0, 0.2998]], "relaxed_in": "r²SCAN", "starting_structure": "a calculated one, made by putting other elements into a structure from the Materials Project or the Crystallography Open Database and relaxing it with the learned potential PET-OMat"}, "values": {"static_permittivity": null, "electronic_permittivity": 8.47, "ionic_permittivity": null, "refractive_index": 2.91, "principal_refractive_indices": [2.358, 3.151, 3.151], "birefringence": 0.794, "reflectance_below_the_gap": 0.239, "electronic_polarisability_Å3_per_formula_unit": 40.0, "static_permittivity_tensor": null, "electronic_permittivity_tensor": [[9.93, 0, 0], [0, 9.93, 0], [0, 0, 5.56]], "born_charges_e": [{"site": "Ca1", "mean": 2.48, "tensor": [[2.35, 0, 0], [0, 2.35, 0], [0, 0, 2.75]]}, {"site": "Ca2", "mean": 2.2, "tensor": [[2.24, 0, 0], [0, 2.24, 0], [0, 0, 2.13]]}, {"site": "Sn", "mean": 4.72, "tensor": [[5.47, 0, 0], [0, 5.47, 0], [0, 0, 3.22]]}, {"site": "S1", "mean": -4.34, "tensor": [[-5.75, 0, 0], [0, -5.75, 0], [0, 0, -1.52]]}, {"site": "S2", "mean": -2.42, "tensor": [[-2.14, 0, 0], [0, -2.14, 0], [0, 0, -2.98]]}, {"site": "S3", "mean": -2.45, "tensor": [[-2.31, 0, 0], [0, -2.31, 0], [0, 0, -2.75]]}], "infrared_active_frequencies_cm-1": [-41, 57, 91, 99, 171, 195, 222, 224, 226, 290], "permittivity_that_each_adds": null, "other_optical_frequencies_cm-1": [70, 117, 152, 200, 223, 229, 249, 296], "highest_polar_longitudinal_frequency_cm-1": 338}, "ground_state": {"method": "r²SCAN", "program": "dft", "energy_above_hull_meV_per_atom": 28, "magnetic_order": "none"}, "notes_on_the_results": {"notes": ["The least direct gap is only 0.57 eV in r²SCAN, whose gaps are usually too narrow, so the electronic permittivity and the figures that grow with it may be too large. In our tests r²SCAN's ε∞ was 7% above measurement in GaAs, but 29% in Cu₂O, whose band edge has d states.", "The static permittivity is too unsure to count as a result. A vibration at Γ is imaginary, at 41i cm⁻¹, so in r²SCAN the crystal would distort, unless zero-point motion or heat holds it. The ions' response holds only at a minimum. Moving the atoms along the vibration at 41i cm⁻¹ would lower the space group to Imm2 or Fmm2, or further, depending on how its components are combined. From the electrons and the real vibrations alone, the static permittivity would be 15.2 in the plane of a and b and 17.9 along c, with a mean of 16.1. That leaves out a polar vibration that came out imaginary or at zero, so a real crystal's value may be far higher for a field along that vibration's dipole.", "The lowest optical vibration's kinetic energy is 80% S and 20% Sn, and the highest one's 62% S and 38% Ca.", "By site, the lowest vibration's kinetic energy is 80% S1 and 20% Sn.", "The structure's symmetry forbids piezoelectricity.", "The remaining notes are on the crystal's structure and ground state.", "At its size, the gap in r²SCAN is typically 20 to 40% too narrow, by our tests, and can be under half the real one."]}, "run_times": {"this_property": ["r²SCAN DFPT Γ-point phonons, permittivity and Born charges with their ground state (10 atoms, 243 k-points, 576-point k-mesh for the density and further k-points of its own for the field's response): 71 s on 16 vCPUs (AMD EPYC)."]}}